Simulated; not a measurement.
{"material": "amorphous Si₇₇Y₁₈Ca₅ oxynitride with 43% N", "nominal_atomic_percent": {"Ca": 1.98, "N": 26.01, "O": 34.48, "Si": 30.42, "Y": 7.11}, "how_its_cells_were_made": "The learned potential PET-MAD-S 1.6 cooled 6 melts of about 99 atoms (starting temperature 3600 to 4300 K) at 79 to 95 K/ps, with its pressure corrected to DFT's, to 45% of their starting temperature, and then to 300 K in a few ps. VASP, in r²SCAN+rVV10 without spin, then relaxed each glass's atoms and volume at 0 K. Springs kept the hot anions from pairing. So fast a quench leaves more disorder than a real glass has, and the composition may really crystallise or unmix.", "cell": "Number 4 of 6. One cell's values scatter about the glass's.", "atoms_in_the_cell": {"Ca": 2, "N": 25, "O": 33, "Si": 29, "Y": 7}, "structure": {"method": "A learned potential's quench, last relaxed in r²SCAN+rVV10 by our DFT code.", "cubic_cell_side_angstrom": 10.716, "positions_angstrom": {"Ca": [[10.29, 2.47, 9.96], [8.16, 4.85, 10.44]], "N": [[2.9, 8.9, 5.34], [10.02, 9.83, 3.71], [8.27, 3.71, 6.08], [9.41, 8.79, 1.16], [6.02, 8.35, 10.34], [6.09, 1.23, 3.56], [2.96, 6.3, 3.19], [10.13, 3.36, 3.94], [2.09, 1.01, 6.04], [0.54, 8.72, 9.68], [2.51, 6.55, 6.41], [0.41, 7.26, 3.03], [4.67, 0.0, 6.5], [0.5, 1.44, 2.61], [2.42, 8.88, 8.09], [5.06, 9.56, 2.16], [8.68, 7.59, 4.54], [3.28, 8.53, 0.24], [6.77, 10.0, 8.14], [7.56, 3.37, 3.08], [10.69, 7.84, 6.94], [2.32, 3.85, 6.55], [8.45, 0.77, 2.14], [6.37, 2.35, 7.22], [10.62, 10.44, 7.36]], "O": [[4.48, 4.98, 5.05], [4.28, 2.38, 5.64], [4.86, 8.05, 7.19], [0.08, 5.78, 5.12], [8.55, 8.21, 9.37], [1.21, 9.62, 1.89], [9.13, 5.58, 2.85], [9.05, 1.21, 4.83], [7.12, 5.04, 8.26], [8.23, 2.89, 9.01], [6.73, 9.17, 5.55], [4.0, 2.95, 0.09], [3.97, 1.4, 2.01], [2.29, 2.9, 4.01], [1.13, 4.37, 2.34], [4.24, 5.08, 7.8], [2.04, 6.57, 9.3], [0.92, 4.27, 9.87], [1.24, 1.85, 8.55], [2.12, 1.02, 0.31], [5.79, 4.9, 0.05], [1.57, 6.32, 0.91], [10.08, 6.39, 10.32], [10.36, 0.41, 0.33], [10.58, 2.36, 6.51], [9.38, 3.61, 1.11], [4.76, 4.23, 2.47], [4.72, 0.21, 10.52], [7.82, 10.52, 10.42], [4.2, 1.85, 8.45], [6.35, 2.42, 0.94], [3.57, 0.09, 3.95], [5.6, 6.63, 3.34]], "Si": [[4.82, 0.37, 2.95], [0.84, 6.69, 6.2], [9.06, 3.96, 2.68], [9.86, 8.05, 10.33], [9.72, 0.73, 3.39], [4.79, 9.23, 0.44], [10.55, 8.78, 2.53], [5.79, 9.48, 6.85], [2.62, 2.57, 5.55], [7.56, 3.56, 7.6], [0.89, 3.01, 3.22], [7.22, 9.17, 9.52], [3.41, 5.11, 6.38], [2.24, 8.23, 9.69], [9.46, 2.76, 5.41], [0.66, 9.06, 7.95], [4.41, 5.57, 3.45], [3.71, 1.33, 0.46], [3.24, 10.53, 5.54], [0.76, 1.14, 7.16], [9.79, 6.54, 3.99], [4.87, 1.63, 6.99], [1.51, 5.96, 2.47], [3.19, 8.12, 6.77], [5.23, 3.71, 0.99], [7.14, 1.89, 2.42], [0.95, 5.81, 10.25], [0.98, 0.44, 1.32], [8.94, 10.46, 0.89]], "Y": [[6.28, 3.23, 4.88], [5.52, 6.31, 8.99], [3.04, 8.58, 2.99], [2.68, 3.44, 8.74], [9.13, 9.35, 5.84], [6.45, 1.38, 9.32], [6.88, 8.27, 3.56]]}}, "density": {"method": "The volume that VASP's r²SCAN+rVV10 gave after the learned potential's quench.", "known_error": "It was 4% from the measured density (root mean square) in 45 oxide glasses and dense films.", "g_per_cm3": 3.23}, "thermal_conductivity": {"method": "Calculated by the harmonic theory of Allen and Feldman, in r²SCAN+rVV10 without spin, by our plane-wave PAW DFT code. That relaxed the cell's atoms again at its volume, to 0.003 eV/Å, and found its force constants by perturbation theory, at 500 eV and Γ. They were interpolated to 4×4×4 wavevectors, with the long-ranged forces of the Born charges. A mode's diffusivity sums its couplings to the others by the heat flux, and we gave that sum's delta function a Gaussian's standard deviation of 1.6 meV, which is four spacings of the lower half of the modes. The modes have Bose–Einstein statistics, and the structure is frozen at every temperature. Anharmonicity, the long free paths of sound waves, any electrons' heat and a film's interfaces are left out.", "known_error": "It usually reads low, and it failed its check on films. For about 55 bulk oxide glasses at room temperature, it gave a median 0.8 of the measured value, and 0.65 to 1.1 for eight in ten. About a quarter of those were measured as diffusivities, which we multiplied by our own heat capacities. For 19 oxide and nitride films the median was 0.8 too, but that range was 0.5 to 1.6, and it predicted the changes between one laboratory's films no better than assuming none. In–Zn and In–Ga–Zn oxides read 0.45 to 0.75, and no oxide of Hf or Zr could be checked. Other temperatures are nearly unchecked, and the cold values can be much lower still, as Si₃N₄'s was at 100 K.", "at_300_k_w_per_m_k": 0.88, "along_x_y_and_z_at_300_k_w_per_m_k": [0.902, 0.873, 0.865], "by_temperature_w_per_m_k": {"100 K": 0.402, "150 K": 0.58, "200 K": 0.71, "250 K": 0.807, "300 K": 0.88, "400 K": 0.981, "500 K": 1.04, "600 K": 1.08}}, "dielectric_response": {"method": "Perturbation theory in r²SCAN+rVV10 by our DFT code, on a shifted 2×2×2 mesh, with the ions' part from the harmonic modes at Γ. One soft mode can dominate that part in a cell.", "known_error": "These weren't themselves checked against measurements. In 356 oxide cells both constants were a median 2% above those of a method in VASP, whose static constant erred by about 25% against measured oxides. That one was 1.6 to 1.8 times too high for five of nine films with much La or Zr, and only 0.4 to 0.6 of the four highest measured constants, those of Nb₂O₅, SrTa₂O₆, LaLuO₃ and a bismuth borate.", "electronic_dielectric_constant": 3.35, "static_dielectric_constant": 8.81, "mean_born_charges_e": {"Ca": 2.54, "N": -2.3, "O": -1.98, "Si": 3.19, "Y": 3.62}}, "run_times": ["r²SCAN+rVV10 relaxation, perturbation theory with a field and Allen–Feldman sums in our DFT code (96 atoms): 359 s on 16 vCPUs (AMD EPYC)."]}